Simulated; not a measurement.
{"formula": "La4Ni3O10", "space_group": "Cmce", "property": "sound speeds, the Debye temperature, and rough estimates of the thermal conductivity", "method": {"name": "Christoffel's equation for sound, starting from the crystal as relaxed in BEEF-vdW", "program": "VASP 6.6.1", "in_general": "The elastic constants, from strained cells in the ground state's own method, give the speeds and the Debye temperature. Cahill's model gives the conductivity of a glass, and Slack's formula a rough one for the crystal, with no scattering calculated and the anharmonicity guessed from Poisson's ratio. In our test on 51 measured crystals, with r²SCAN's elastic constants, Slack's was typically off by a factor of 2.6, either way. The ground state's own program gives the stresses. Our own scripts fit the elastic constants to them, and apply the published formulas.", "caveats": ["The ground state's runs didn't search the filling of the open d or f shell, so a state of lower energy, perhaps with a gap, may have been missed."]}, "structure": {"cell": {"a": 5.458, "b": 28.13, "c": 5.585}, "sites": [["La", "8f", 0, 0.068, 0.497], ["La", "8f", 0, 0.1989, 0.487], ["Ni", "4a", 0, 0, 0], ["Ni", "8f", 0, 0.1385, 0.9968], ["O", "8e", 0.25, 0.011, 0.25], ["O", "8e", 0.25, 0.1312, 0.25], ["O", "8e", 0.25, 0.3519, 0.25], ["O", "8f", 0, 0.0677, 0.9297], ["O", "8f", 0, 0.2171, 0.0504]], "relaxed_in": "BEEF-vdW", "starting_structure": "a measured one from the Crystallography Open Database"}, "values": {"longitudinal_sound_speed_of_a_polycrystal_in_km/s": null, "shear_sound_speed_of_a_polycrystal_in_km/s": null, "Debye_mean_of_the_sound_speeds_in_km/s": null, "highest_sound_speed_in_any_direction_in_km/s": null, "lowest_sound_speed_in_any_direction_in_km/s": null, "acoustic_impedance_of_a_polycrystal_in_MRayl": null, "Debye_temperature_from_the_elastic_constants_in_K": null, "least_lattice_thermal_conductivity_at_300_K_by_Cahill's_model_in_W/(m_K)": null, "lattice_thermal_conductivity_at_300_K_by_Slack's_formula_in_W/(m_K)": null}, "notes_on_the_results": {"notes": ["Sound, from the elastic constants by VASP's BEEF-vdW: not settled, since a strained cell's calculation failed."]}, "run_times": {"this_calculation": ["VASP, BEEF-vdW single point (34 atoms, 60 k-points, spin-polarised, light settings): 77 min on 32 vCPUs (AMD EPYC).", "The learned potential PET-OMat, finite-difference Hessian to precondition DFT's relaxation (34 atoms): 18 s on 4 vCPUs (Intel Xeon).", "VASP, BEEF-vdW relaxation in a fixed cell for the elastic constants, unfinished (34 atoms, 648 k-points, spin-polarised): 5.0 h on 32 vCPUs (Intel Xeon).", "Together these used 201 vCPU-hours."]}}